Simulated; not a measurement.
{"formula": "Co4PdPt5", "space_group": "P4/mmm", "property": "electric field gradients and quadrupole couplings", "method": {"name": "r²SCAN", "program": "dft", "known_error": "These runs use the DFT code's usual PAW data, as the ground state did."}, "notes": ["The gradients are for atoms at rest. Vzz is the tensor's principal value of largest size. A coupling is the size of eQVzz/h, for the isotope's tabulated quadrupole moment Q (Stone, IAEA, INDC(NDS)-0833, 2021). A site's number counts its element's sites in the structure's order.", "Spin–orbit coupling is left out, which can move the gradients at and beside Pt. In our tests it moved some heavy elements' by next to nothing, and Bi's in Bi₂Se₃ by over half.", "The gradients are those of the magnetic state, whose order, uneven filling of the orbitals or slight distortion can give a site a gradient or an asymmetry that the structure's symmetry forbids. Where it makes a site's atoms differ, the largest is given. An NQR line leaves out the hyperfine field of that order, which would split it.", "The remaining notes are on the crystal's structure and ground state.", "r²SCAN puts the magnetic metals Cr, Fe and Co too low in energy beside many of their compounds, so one that has been made can seem unstable, most of all where that element is among its competing phases.", "r²SCAN can give a metal moments that are too large, or that the real one lacks, and can choose the wrong order."], "caution": "Some of these results are doubtful; see the notes after them.", "values": {"sites": {"Co1": {"Vzz_1e21_V_per_m2": -5.7, "asymmetry": 0.0, "isotope": "59Co", "quadrupole_coupling_size_MHz": 57.9, "highest_NQR_line_MHz": 12.4}, "Co2": {"Vzz_1e21_V_per_m2": -5.55, "asymmetry": 0.0, "isotope": "59Co", "quadrupole_coupling_size_MHz": 56.4, "highest_NQR_line_MHz": 12.1}, "Pd": {"Vzz_1e21_V_per_m2": null}, "Pt1": {"Vzz_1e21_V_per_m2": 7.84, "asymmetry": 0.0, "Vzz_axis": "along c"}, "Pt2": {"Vzz_1e21_V_per_m2": 4.63, "asymmetry": 0.0, "Vzz_axis": "along c"}, "Pt3": {"Vzz_1e21_V_per_m2": 7.92, "asymmetry": 0.0, "Vzz_axis": "along c"}}}, "structure": {"cell": {"a": 2.693, "c": 18.889}, "sites": [["Co", "2g", 0, 0, 0.2052], ["Co", "2g", 0, 0, 0.4019], ["Pd", "1a", 0, 0, 0], ["Pt", "1d", 0.5, 0.5, 0.5], ["Pt", "2h", 0.5, 0.5, 0.1107], ["Pt", "2h", 0.5, 0.5, 0.3043]], "relaxed_in": "r²SCAN", "starting_structure": "a calculated one from the Alexandria database"}, "ground_state": {"method": "r²SCAN", "program": "dft", "energy_above_hull_meV_per_atom": 1, "magnetic_order": "ferromagnetic"}, "notes_on_the_results": {"notes": ["In 10²¹ V/m², Vzz comes out as −0.13 (asymmetry 0.00) at Pd. That isn't given as a value, since it changes much with the k-points.", "At Pt2, a coarser mesh of k-points changes the gradient by 6%.", "By Löwdin's projections in the DFT code, Pt1's d orbitals hold 9.03 electrons, and dxy + dx²−y² − (dxz + dyz)/2 − dz² is −0.06, with z along the axis of Vzz; Pt2's d orbitals hold 9.00 electrons, and dxy + dx²−y² − (dxz + dyz)/2 − dz² is −0.06, with z along the axis of Vzz; Pt3's d orbitals hold 9.03 electrons, and dxy + dx²−y² − (dxz + dyz)/2 − dz² is −0.06, with z along the axis of Vzz. These counts move charge from anions to cations, so they compare only between sites with like neighbours, and to about 0.03 electron. A positive imbalance makes Vzz more positive, but uneven p orbitals, which aren't counted, often outweigh it.", "The gradient at Pt1, Pt2 and Pt3 is what is left of large parts that cancel.", "At Co1 and Co2, a coarser mesh of k-points may change the gradient by up to a quarter, or by 0.04 × 10²¹ V/m² where it is small.", "We haven't compared a gradient at Pt1, Pt2 and Pt3 with measurement, so the known error doesn't cover it."]}, "run_times": {"this_property": ["r²SCAN single point with electric field gradients (10 atoms, 2,700 k-points, spin-polarised): 85 s on 16 vCPUs (Intel Xeon).", "r²SCAN single point with electric field gradients on a coarser k-mesh as a check (10 atoms, 1,352 k-points, spin-polarised): 2.9 min on 4 vCPUs (Intel Xeon).", "r²SCAN single point (10 atoms, 676 k-points, spin-polarised): 40 s on 16 vCPUs (AMD EPYC).", "Together these used 45 vCPU-minutes."]}}